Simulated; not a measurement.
{"formula": "Co3U2O8", "space_group": "Pnnm", "property": "Bader charges", "method": {"name": "r²SCAN+U (U = 2.3 eV on Co and 1 eV on uranium), with Bader's analysis of the density", "program": "our DFT code", "known_error": "In our tests on over 100 crystals, our DFT code's and VASP's mean charges of an element differed by 0.01 e in the median, and by about 0.3 e at most, in perchlorates, where our DFT code's match a calculation with all the electrons."}, "notes": ["Sites are numbered by element in the order of the structure's list, and are given only where an element's atoms differ by 0.05 e or more.", "A Bader charge is not an oxidation state: in a salt it's usually smaller, and in an alloy it also counts how the atoms share the space.", "Our own script averages the atoms' charges, and gives any maximum of the density on a bond between two like atoms of a non-metal or metalloid to those atoms.", "The values leave out spin–orbit coupling.", "The remaining notes are on the crystal's structure and ground state.", "The ground state's moments on uranium are the spins alone, without the orbital moments that spin–orbit coupling brings. The real moments on uranium, and their order, may be quite different, or they may vanish.", "In our tests on oxides, the gap in r²SCAN with a U missed measured ones by 0.5 eV on average, and was about as often too wide as too narrow.", "With spin–orbit coupling a gap in r²SCAN+U is usually too narrow, so it needn't be nearer the real one than the gap without.", "r²SCAN+U can choose the wrong magnetic order, or give one to a crystal that really has none."], "caution": "The crystal's structure or ground state is in some doubt; see the notes after the results.", "values": {"mean_charges_e": {"Co": 1.41, "U": 2.85, "O": -1.24}, "charges_of_unlike_sites_e": {"O1": -1.19, "O2": -1.25, "O3": -1.26}, "mean_basin_volumes_Å3": {"Co": 9.3, "U": 15.7, "O": 12.9}}, "structure": {"cell": {"a": 5.123, "b": 10.349, "c": 6.121}, "sites": [["Co", "2a", 0, 0, 0], ["Co", "4f", 0, 0.5, 0.2388], ["U", "4g", 0.4571, 0.2676, 0], ["O", "4g", 0.1989, 0.4111, 0], ["O", "4g", 0.3195, 0.9017, 0], ["O", "8h", 0.2036, 0.1493, 0.2318]], "relaxed_in": "r²SCAN+U (U = 2.3 eV on Co and 1 eV on uranium)", "starting_structure": "a measured one from the Crystallography Open Database"}, "ground_state": {"method": "r²SCAN+U", "program": "our DFT code", "energy_above_hull_meV_per_atom": 19, "magnetic_order": "antiferromagnetic"}, "notes_on_the_results": {"notes": ["The remaining notes are on the crystal's structure and ground state.", "The ground state's band edges weren't searched for again with spin–orbit coupling, so its gap with that may be too wide."]}, "run_times": {"this_property": ["Our DFT code, r²SCAN+U single point with Bader charges (52 atoms, 72 k-points, spin-polarised): 4.1 min on 16 vCPUs (AMD EPYC)."]}}